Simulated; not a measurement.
{"formula": "CuCo4GaS8", "space_group": "F-43m", "property": "band gap under pressure", "method": {"name": "r²SCAN, from cells of slightly less and more volume with the shape and atoms relaxed, at 0 K", "program": "dft", "known_error": "In our tests of r²SCAN on nine mostly stiff crystals without moments, the gap's dE/d ln V was on average 1.0 eV from the measured one and its dE/dP 7 meV per GPa, though a soft crystal's error per GPa can be many times that."}, "notes": ["The remaining notes are on the crystal's structure and ground state.", "r²SCAN puts Cu's and Ag's filled d levels too high, so such a compound's gap is typically 0.6 to 1.1 eV too narrow, and can close."], "caution": "Some of these results are doubtful; see the notes after them.", "values": {"gap_slope_with_pressure_meV_per_GPa": null, "gap_slope_with_log_volume_eV": null, "least_direct_gap_slope_with_log_volume_eV": null, "hydrostatic_bulk_modulus_GPa": 120}, "structure": {"cell": {"a": 9.534}, "sites": [["Cu", "4a", 0, 0, 0], ["Co", "16e", 0.6277, 0.6277, 0.6277], ["Ga", "4c", 0.25, 0.25, 0.25], ["S", "16e", 0.3886, 0.3886, 0.3886], ["S", "16e", 0.8615, 0.8615, 0.8615]], "relaxed_in": "r²SCAN", "starting_structure": "a guess, made by putting other elements into another crystal's structure, and relaxing or resizing it with learned potentials"}, "ground_state": {"method": "r²SCAN", "program": "dft", "energy_above_hull_meV_per_atom": 0, "band_gap_eV": 0.9, "magnetic_order": "none"}, "notes_on_the_results": {"notes": ["With 2% less and more volume (steps of 0.02 in ln V), and the shape and atoms relaxed, the pressure changes by +2.51 and −2.28 GPa, which is a bulk modulus of 120 GPa.", "The r²SCAN gap changes by −22 meV when squeezed and by +6 meV when stretched. Those make no single slope. The squeezed side alone gives a dE/d ln V of 1.12 eV and the stretched side 0.31, and neither counts as a result.", "The least direct gap changes by −14 meV when squeezed and by −6 meV when stretched. Those make no single slope. The squeezed side alone gives a dE/d ln V of 0.72 eV and the stretched side −0.30, and neither counts as a result."]}, "run_times": {"this_property": ["r²SCAN relaxation in a fixed cell, 3 runs (14 atoms, 6×6×6 k-mesh): from 10 s (1 step) to 14 s (4 steps) on 16 vCPUs (AMD EPYC), summing to 37 s.", "r²SCAN single point with band energies, 3 runs (14 atoms, 5×5×5 k-mesh, bands at 26 k-points): 16 to 19 s each on 4 vCPUs (AMD EPYC), summing to 51 s.", "Together these used 13 vCPU-minutes."]}}